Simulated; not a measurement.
{"series": "A film of a polar (Pca2₁) fluorite-type crystal (001), 8 cation planes thick, at the polar bulk's lattice, between W(110) electrodes, with 1/2 N added for each outermost cation at the top face", "what_changes": "the film", "about": "These values are gathered from the members' own records, and the series may have further members that aren't given here. A pair of members is compared in the methods that have both. The methods disagree on it if two put it in opposite orders, each by more than any stated margin, and it's otherwise too close to tell if one is within that margin. Signs are counted likewise. A percentage is null where the mean size is within the margin. Agreement between methods doesn't show that they're right.", "quantities": [{"quantity": "the electron barrier at the top electrode, with the polarisation pointing towards it, with HSE06's band edges, in eV", "methods_and_checks": ["Each is a shorted, periodic stack at 0 K, relaxed in r²SCAN+rVV10 in VASP from one domain, with interfaces that the learned potential PET-MAD proposed. The other methods are single points on that structure. The electrodes are strained onto the film, by amounts and in cells that can differ between members. An alloy is one ordered arrangement. A stack with an electrode of pure Fe, Co or Ni has collinear spin, and any other has no spin, even if it's magnetic. A barrier is the distance from the Fermi level to the film's band edge, extrapolated to its outermost cations along the straight line of the electrostatic potential at its middle's atoms, whose slope is the field. In a polar (001) fluorite that line is fitted with a tail from each face, which falls to 31% a plane, so its field is the one that the middle would have without the faces' distortions. The values with HSE06's edges are r²SCAN+rVV10's, moved by HSE06's shift of the edge in the film's bulk, so for one bulk their changes are r²SCAN+rVV10's own. These ideal interfaces miss our marks against measured ones, which are rough, oxidised and full of defects. Our 52 barriers with HSE06's edges are a mean of 0.6 eV (28%) off, counting three that we couldn't calculate as wholly wrong, and their changes between electrodes 0.47 eV (94%), with 71% of signs right. In GaN the Fermi level always came out too near the valence band, by up to 1.2 eV. In our own tests, HSE06 in the whole stack differed from its edges alone by a mean of 0.15 eV, and by up to 0.7 (25%). An electrode twice as thick moved two stacks' barriers by up to 0.07 eV (3%), and Quantum ESPRESSO matched VASP's PBEsol barriers to a mean of 0.01 eV (under 1%). Faces of nearly the same energy can have very different barriers, and the search can miss a lower one. Between HfO₂, Hf₀.₅Zr₀.₅O₂ and ZrO₂ on one electrode, beyond the usual shift between those films, 30% of the barriers differed by over 0.25 eV (14% of their mean), and the worst by 2.5 eV, which can reverse the change on switching. So such a difference may come from the face that was found, and not from the film or electrode."], "members": [{"member": "HfO₂", "note": "Its cell has 79 Å², with an electrode strained by up to 2%. It has doubts on the k-mesh.", "HSE06's edges on r²SCAN+rVV10's line-up": 2.4}, {"member": "Hf₀.₅Zr₀.₅O₂", "note": "Its cell has 79 Å², with an electrode strained by up to 2%. It has doubts on the k-mesh.", "HSE06's edges on r²SCAN+rVV10's line-up": 2.38}, {"member": "ZrO₂", "note": "Its cell has 80 Å², with an electrode strained by up to 3%. The film is reconstructed at the face that the polarisation points towards, which can move a barrier by several tenths of an eV. It has doubts on the k-mesh.", "HSE06's edges on r²SCAN+rVV10's line-up": 1.87}]}, {"quantity": "the electron barrier at the top electrode, with the polarisation pointing towards it, in eV", "methods_and_checks": ["Each is a shorted, periodic stack at 0 K, relaxed in r²SCAN+rVV10 in VASP from one domain, with interfaces that the learned potential PET-MAD proposed. The other methods are single points on that structure. The electrodes are strained onto the film, by amounts and in cells that can differ between members. An alloy is one ordered arrangement. A stack with an electrode of pure Fe, Co or Ni has collinear spin, and any other has no spin, even if it's magnetic. A barrier is the distance from the Fermi level to the film's band edge, extrapolated to its outermost cations along the straight line of the electrostatic potential at its middle's atoms, whose slope is the field. In a polar (001) fluorite that line is fitted with a tail from each face, which falls to 31% a plane, so its field is the one that the middle would have without the faces' distortions. These ideal interfaces miss our marks against measured ones, which are rough, oxidised and full of defects. Our 52 barriers with HSE06's edges are a mean of 0.6 eV (28%) off, counting three that we couldn't calculate as wholly wrong, and their changes between electrodes 0.47 eV (94%), with 71% of signs right. In GaN the Fermi level always came out too near the valence band, by up to 1.2 eV. In our own tests, HSE06 in the whole stack differed from its edges alone by a mean of 0.15 eV, and by up to 0.7 (25%). An electrode twice as thick moved two stacks' barriers by up to 0.07 eV (3%), and Quantum ESPRESSO matched VASP's PBEsol barriers to a mean of 0.01 eV (under 1%). Faces of nearly the same energy can have very different barriers, and the search can miss a lower one. Between HfO₂, Hf₀.₅Zr₀.₅O₂ and ZrO₂ on one electrode, beyond the usual shift between those films, 30% of the barriers differed by over 0.25 eV (14% of their mean), and the worst by 2.5 eV, which can reverse the change on switching. So such a difference may come from the face that was found, and not from the film or electrode."], "members": [{"member": "HfO₂", "note": "Its cell has 79 Å², with an electrode strained by up to 2%. It has doubts on the k-mesh.", "r²SCAN+rVV10": 1.98, "PBEsol": 1.72, "LDA": 1.64, "RPBE": 1.84, "TASK": 2.45}, {"member": "Hf₀.₅Zr₀.₅O₂", "note": "Its cell has 79 Å², with an electrode strained by up to 2%. It has doubts on the k-mesh.", "r²SCAN+rVV10": 1.96, "PBEsol": 1.69, "LDA": 1.63, "RPBE": 1.76, "TASK": 2.31}, {"member": "ZrO₂", "note": "Its cell has 80 Å², with an electrode strained by up to 3%. The film is reconstructed at the face that the polarisation points towards, which can move a barrier by several tenths of an eV. It has doubts on the k-mesh.", "r²SCAN+rVV10": 1.46, "PBEsol": 1.23, "LDA": 1.19, "RPBE": 1.29, "TASK": 1.76}], "agreement": {"margin": 0.05, "all methods": {"on_each_member's_sign": {"agree": 3, "disagree": 0}, "on_each_pair's_order": {"agree": 2, "disagree": 0, "too_close_to_tell": 1}}, "PBEsol against r²SCAN+rVV10": {"on_each_member's_sign": {"agree": 3, "disagree": 0}, "on_each_pair's_order": {"agree": 2, "disagree": 0, "too_close_to_tell": 1}, "mean_difference": -0.253, "mean_absolute_difference_as_percent_of_the_mean_size": 14.1, "mean_absolute_difference_in_changes_between_members_as_percent_of_their_mean_size": 7.7}, "LDA against r²SCAN+rVV10": {"on_each_member's_sign": {"agree": 3, "disagree": 0}, "on_each_pair's_order": {"agree": 2, "disagree": 0, "too_close_to_tell": 1}, "mean_difference": -0.313, "mean_absolute_difference_as_percent_of_the_mean_size": 17.4, "mean_absolute_difference_in_changes_between_members_as_percent_of_their_mean_size": 13.5}, "RPBE against r²SCAN+rVV10": {"on_each_member's_sign": {"agree": 3, "disagree": 0}, "on_each_pair's_order": {"agree": 2, "disagree": 0, "too_close_to_tell": 1}, "mean_difference": -0.17, "mean_absolute_difference_as_percent_of_the_mean_size": 9.4, "mean_absolute_difference_in_changes_between_members_as_percent_of_their_mean_size": 11.5}, "TASK against r²SCAN+rVV10": {"on_each_member's_sign": {"agree": 3, "disagree": 0}, "on_each_pair's_order": {"agree": 2, "disagree": 0, "too_close_to_tell": 1}, "mean_difference": 0.373, "mean_absolute_difference_as_percent_of_the_mean_size": 20.7, "mean_absolute_difference_in_changes_between_members_as_percent_of_their_mean_size": 32.7}}}, {"quantity": "the electron barrier at the top electrode, with the polarisation pointing away from it, with HSE06's band edges, in eV", "methods_and_checks": ["Each is a shorted, periodic stack at 0 K, relaxed in r²SCAN+rVV10 in VASP from one domain, with interfaces that the learned potential PET-MAD proposed. The other methods are single points on that structure. The electrodes are strained onto the film, by amounts and in cells that can differ between members. An alloy is one ordered arrangement. A stack with an electrode of pure Fe, Co or Ni has collinear spin, and any other has no spin, even if it's magnetic. A barrier is the distance from the Fermi level to the film's band edge, extrapolated to its outermost cations along the straight line of the electrostatic potential at its middle's atoms, whose slope is the field. In a polar (001) fluorite that line is fitted with a tail from each face, which falls to 31% a plane, so its field is the one that the middle would have without the faces' distortions. The values with HSE06's edges are r²SCAN+rVV10's, moved by HSE06's shift of the edge in the film's bulk, so for one bulk their changes are r²SCAN+rVV10's own. These ideal interfaces miss our marks against measured ones, which are rough, oxidised and full of defects. Our 52 barriers with HSE06's edges are a mean of 0.6 eV (28%) off, counting three that we couldn't calculate as wholly wrong, and their changes between electrodes 0.47 eV (94%), with 71% of signs right. In GaN the Fermi level always came out too near the valence band, by up to 1.2 eV. In our own tests, HSE06 in the whole stack differed from its edges alone by a mean of 0.15 eV, and by up to 0.7 (25%). An electrode twice as thick moved two stacks' barriers by up to 0.07 eV (3%), and Quantum ESPRESSO matched VASP's PBEsol barriers to a mean of 0.01 eV (under 1%). Faces of nearly the same energy can have very different barriers, and the search can miss a lower one. Between HfO₂, Hf₀.₅Zr₀.₅O₂ and ZrO₂ on one electrode, beyond the usual shift between those films, 30% of the barriers differed by over 0.25 eV (14% of their mean), and the worst by 2.5 eV, which can reverse the change on switching. So such a difference may come from the face that was found, and not from the film or electrode."], "members": [{"member": "HfO₂", "note": "Its cell has 79 Å², with an electrode strained by up to 2%. It has doubts on the k-mesh.", "HSE06's edges on r²SCAN+rVV10's line-up": 2.39}, {"member": "Hf₀.₅Zr₀.₅O₂", "note": "Its cell has 79 Å², with an electrode strained by up to 2%. It has doubts on the k-mesh.", "HSE06's edges on r²SCAN+rVV10's line-up": 2.17}, {"member": "ZrO₂", "note": "Its cell has 80 Å², with an electrode strained by up to 3%. The film is reconstructed at the face that the polarisation points towards, which can move a barrier by several tenths of an eV. It has doubts on the k-mesh.", "HSE06's edges on r²SCAN+rVV10's line-up": 1.9}]}, {"quantity": "the electron barrier at the top electrode, with the polarisation pointing away from it, in eV", "methods_and_checks": ["Each is a shorted, periodic stack at 0 K, relaxed in r²SCAN+rVV10 in VASP from one domain, with interfaces that the learned potential PET-MAD proposed. The other methods are single points on that structure. The electrodes are strained onto the film, by amounts and in cells that can differ between members. An alloy is one ordered arrangement. A stack with an electrode of pure Fe, Co or Ni has collinear spin, and any other has no spin, even if it's magnetic. A barrier is the distance from the Fermi level to the film's band edge, extrapolated to its outermost cations along the straight line of the electrostatic potential at its middle's atoms, whose slope is the field. In a polar (001) fluorite that line is fitted with a tail from each face, which falls to 31% a plane, so its field is the one that the middle would have without the faces' distortions. These ideal interfaces miss our marks against measured ones, which are rough, oxidised and full of defects. Our 52 barriers with HSE06's edges are a mean of 0.6 eV (28%) off, counting three that we couldn't calculate as wholly wrong, and their changes between electrodes 0.47 eV (94%), with 71% of signs right. In GaN the Fermi level always came out too near the valence band, by up to 1.2 eV. In our own tests, HSE06 in the whole stack differed from its edges alone by a mean of 0.15 eV, and by up to 0.7 (25%). An electrode twice as thick moved two stacks' barriers by up to 0.07 eV (3%), and Quantum ESPRESSO matched VASP's PBEsol barriers to a mean of 0.01 eV (under 1%). Faces of nearly the same energy can have very different barriers, and the search can miss a lower one. Between HfO₂, Hf₀.₅Zr₀.₅O₂ and ZrO₂ on one electrode, beyond the usual shift between those films, 30% of the barriers differed by over 0.25 eV (14% of their mean), and the worst by 2.5 eV, which can reverse the change on switching. So such a difference may come from the face that was found, and not from the film or electrode."], "members": [{"member": "HfO₂", "note": "Its cell has 79 Å², with an electrode strained by up to 2%. It has doubts on the k-mesh.", "r²SCAN+rVV10": 1.97, "PBEsol": 1.67, "LDA": 1.6, "RPBE": 1.8, "TASK": 2.48}, {"member": "Hf₀.₅Zr₀.₅O₂", "note": "Its cell has 79 Å², with an electrode strained by up to 2%. It has doubts on the k-mesh.", "r²SCAN+rVV10": 1.74, "PBEsol": 1.47, "LDA": 1.42, "RPBE": 1.53, "TASK": 2.1}, {"member": "ZrO₂", "note": "Its cell has 80 Å², with an electrode strained by up to 3%. The film is reconstructed at the face that the polarisation points towards, which can move a barrier by several tenths of an eV. It has doubts on the k-mesh.", "r²SCAN+rVV10": 1.49, "PBEsol": 1.23, "LDA": 1.19, "RPBE": 1.28, "TASK": 1.82}], "agreement": {"margin": 0.05, "all methods": {"on_each_member's_sign": {"agree": 3, "disagree": 0}, "on_each_pair's_order": {"agree": 3, "disagree": 0}}, "PBEsol against r²SCAN+rVV10": {"on_each_member's_sign": {"agree": 3, "disagree": 0}, "on_each_pair's_order": {"agree": 3, "disagree": 0}, "mean_difference": -0.277, "mean_absolute_difference_as_percent_of_the_mean_size": 16.0, "mean_absolute_difference_in_changes_between_members_as_percent_of_their_mean_size": 8.3}, "LDA against r²SCAN+rVV10": {"on_each_member's_sign": {"agree": 3, "disagree": 0}, "on_each_pair's_order": {"agree": 3, "disagree": 0}, "mean_difference": -0.33, "mean_absolute_difference_as_percent_of_the_mean_size": 19.0, "mean_absolute_difference_in_changes_between_members_as_percent_of_their_mean_size": 14.6}, "RPBE against r²SCAN+rVV10": {"on_each_member's_sign": {"agree": 3, "disagree": 0}, "on_each_pair's_order": {"agree": 3, "disagree": 0}, "mean_difference": -0.197, "mean_absolute_difference_as_percent_of_the_mean_size": 11.3, "mean_absolute_difference_in_changes_between_members_as_percent_of_their_mean_size": 8.3}, "TASK against r²SCAN+rVV10": {"on_each_member's_sign": {"agree": 3, "disagree": 0}, "on_each_pair's_order": {"agree": 3, "disagree": 0}, "mean_difference": 0.4, "mean_absolute_difference_as_percent_of_the_mean_size": 23.1, "mean_absolute_difference_in_changes_between_members_as_percent_of_their_mean_size": 37.5}}}, {"quantity": "the upward polarisation in the film's middle, as a share of the bulk's at the same strain, after relaxing from the upward state", "methods_and_checks": ["Each is a shorted, periodic stack at 0 K, relaxed in r²SCAN+rVV10 in VASP from one domain, with interfaces that the learned potential PET-MAD proposed. The other methods are single points on that structure. The electrodes are strained onto the film, by amounts and in cells that can differ between members. An alloy is one ordered arrangement. A stack with an electrode of pure Fe, Co or Ni has collinear spin, and any other has no spin, even if it's magnetic. The barriers' changes on switching also miss our mark. Eight are a mean of 0.7 eV (130%) from measured ones, which is worse than guessing no change. SrRuO₃'s screening length on BaTiO₃ is 2.1 and 3.4 times two measured ones. An electrode twice as thick moved two stacks' changes by 0.05 eV (14 and 10%). Faces of nearly the same energy can have very different barriers, and the search can miss a lower one. Between HfO₂, Hf₀.₅Zr₀.₅O₂ and ZrO₂ on one electrode, beyond the usual shift between those films, 30% of the barriers differed by over 0.25 eV (14% of their mean), and the worst by 2.5 eV, which can reverse the change on switching. So such a difference may come from the face that was found, and not from the film or electrode."], "members": [{"member": "HfO₂", "note": "Its cell has 79 Å², with an electrode strained by up to 2%. It has doubts on the k-mesh.", "r²SCAN+rVV10": 1.02}, {"member": "Hf₀.₅Zr₀.₅O₂", "note": "Its cell has 79 Å², with an electrode strained by up to 2%. It has doubts on the k-mesh.", "r²SCAN+rVV10": 1.06}, {"member": "ZrO₂", "note": "Its cell has 80 Å², with an electrode strained by up to 3%. The film is reconstructed at the face that the polarisation points towards, which can move a barrier by several tenths of an eV. It has doubts on the k-mesh.", "r²SCAN+rVV10": 0.97}]}, {"quantity": "the downward polarisation in the film's middle, as a share of the bulk's at the same strain, after relaxing from the downward state", "methods_and_checks": ["Each is a shorted, periodic stack at 0 K, relaxed in r²SCAN+rVV10 in VASP from one domain, with interfaces that the learned potential PET-MAD proposed. The other methods are single points on that structure. The electrodes are strained onto the film, by amounts and in cells that can differ between members. An alloy is one ordered arrangement. A stack with an electrode of pure Fe, Co or Ni has collinear spin, and any other has no spin, even if it's magnetic. The barriers' changes on switching also miss our mark. Eight are a mean of 0.7 eV (130%) from measured ones, which is worse than guessing no change. SrRuO₃'s screening length on BaTiO₃ is 2.1 and 3.4 times two measured ones. An electrode twice as thick moved two stacks' changes by 0.05 eV (14 and 10%). Faces of nearly the same energy can have very different barriers, and the search can miss a lower one. Between HfO₂, Hf₀.₅Zr₀.₅O₂ and ZrO₂ on one electrode, beyond the usual shift between those films, 30% of the barriers differed by over 0.25 eV (14% of their mean), and the worst by 2.5 eV, which can reverse the change on switching. So such a difference may come from the face that was found, and not from the film or electrode."], "members": [{"member": "HfO₂", "note": "Its cell has 79 Å², with an electrode strained by up to 2%. It has doubts on the k-mesh.", "r²SCAN+rVV10": 1.05}, {"member": "Hf₀.₅Zr₀.₅O₂", "note": "Its cell has 79 Å², with an electrode strained by up to 2%. It has doubts on the k-mesh.", "r²SCAN+rVV10": 1.04}, {"member": "ZrO₂", "note": "Its cell has 80 Å², with an electrode strained by up to 3%. The film is reconstructed at the face that the polarisation points towards, which can move a barrier by several tenths of an eV. It has doubts on the k-mesh.", "r²SCAN+rVV10": 1.07}]}, {"quantity": "the top electrode's electron barrier with the polarisation pointing away from it, less that with it pointing towards it, in eV", "methods_and_checks": ["Each is a shorted, periodic stack at 0 K, relaxed in r²SCAN+rVV10 in VASP from one domain, with interfaces that the learned potential PET-MAD proposed. The other methods are single points on that structure. The electrodes are strained onto the film, by amounts and in cells that can differ between members. An alloy is one ordered arrangement. A stack with an electrode of pure Fe, Co or Ni has collinear spin, and any other has no spin, even if it's magnetic. A barrier is the distance from the Fermi level to the film's band edge, extrapolated to its outermost cations along the straight line of the electrostatic potential at its middle's atoms, whose slope is the field. In a polar (001) fluorite that line is fitted with a tail from each face, which falls to 31% a plane, so its field is the one that the middle would have without the faces' distortions. A cubic electrode on a perovskite starts from one registry in both polarities, and otherwise each polarity has its own lowest interfaces. A change in their bonding can outweigh the imperfect screening, and reverse the sign. The barriers' changes on switching also miss our mark. Eight are a mean of 0.7 eV (130%) from measured ones, which is worse than guessing no change. SrRuO₃'s screening length on BaTiO₃ is 2.1 and 3.4 times two measured ones. An electrode twice as thick moved two stacks' changes by 0.05 eV (14 and 10%). Faces of nearly the same energy can have very different barriers, and the search can miss a lower one. Between HfO₂, Hf₀.₅Zr₀.₅O₂ and ZrO₂ on one electrode, beyond the usual shift between those films, 30% of the barriers differed by over 0.25 eV (14% of their mean), and the worst by 2.5 eV, which can reverse the change on switching. So such a difference may come from the face that was found, and not from the film or electrode."], "members": [{"member": "HfO₂", "note": "Its cell has 79 Å², with an electrode strained by up to 2%. It has doubts on the k-mesh.", "r²SCAN+rVV10": 0.0, "PBEsol": -0.05, "LDA": -0.04, "RPBE": -0.04, "TASK": 0.03}, {"member": "Hf₀.₅Zr₀.₅O₂", "note": "Its cell has 79 Å², with an electrode strained by up to 2%. It has doubts on the k-mesh.", "r²SCAN+rVV10": -0.22, "PBEsol": -0.22, "LDA": -0.21, "RPBE": -0.23, "TASK": -0.21}, {"member": "ZrO₂", "note": "Its cell has 80 Å², with an electrode strained by up to 3%. The film is reconstructed at the face that the polarisation points towards, which can move a barrier by several tenths of an eV. It has doubts on the k-mesh.", "r²SCAN+rVV10": 0.02, "PBEsol": 0.0, "LDA": 0.01, "RPBE": -0.01, "TASK": 0.06}], "agreement": {"margin": 0.05, "all methods": {"on_each_member's_sign": {"agree": 1, "disagree": 0, "too_close_to_tell": 2}, "on_each_pair's_order": {"agree": 2, "disagree": 0, "too_close_to_tell": 1}}, "PBEsol against r²SCAN+rVV10": {"on_each_member's_sign": {"agree": 1, "disagree": 0, "too_close_to_tell": 2}, "on_each_pair's_order": {"agree": 2, "disagree": 0, "too_close_to_tell": 1}, "mean_difference": -0.0233, "mean_absolute_difference_as_percent_of_the_mean_size": 29.2, "mean_absolute_difference_in_changes_between_members_as_percent_of_their_mean_size": 20.8}, "LDA against r²SCAN+rVV10": {"on_each_member's_sign": {"agree": 1, "disagree": 0, "too_close_to_tell": 2}, "on_each_pair's_order": {"agree": 2, "disagree": 0, "too_close_to_tell": 1}, "mean_difference": -0.0133, "mean_absolute_difference_as_percent_of_the_mean_size": 25.0, "mean_absolute_difference_in_changes_between_members_as_percent_of_their_mean_size": 20.8}, "RPBE against r²SCAN+rVV10": {"on_each_member's_sign": {"agree": 1, "disagree": 0, "too_close_to_tell": 2}, "on_each_pair's_order": {"agree": 2, "disagree": 0, "too_close_to_tell": 1}, "mean_difference": -0.0267, "mean_absolute_difference_as_percent_of_the_mean_size": 33.3, "mean_absolute_difference_in_changes_between_members_as_percent_of_their_mean_size": 12.5}, "TASK against r²SCAN+rVV10": {"on_each_member's_sign": {"agree": 1, "disagree": 0, "too_close_to_tell": 2}, "on_each_pair's_order": {"agree": 2, "disagree": 0, "too_close_to_tell": 1}, "mean_difference": 0.0267, "mean_absolute_difference_as_percent_of_the_mean_size": 33.3, "mean_absolute_difference_in_changes_between_members_as_percent_of_their_mean_size": 12.5}}}, {"quantity": "the top electrode's effective screening length, in Å", "methods_and_checks": ["Each is a shorted, periodic stack at 0 K, relaxed in r²SCAN+rVV10 in VASP from one domain, with interfaces that the learned potential PET-MAD proposed. The other methods are single points on that structure. The electrodes are strained onto the film, by amounts and in cells that can differ between members. An alloy is one ordered arrangement. A stack with an electrode of pure Fe, Co or Ni has collinear spin, and any other has no spin, even if it's magnetic. A barrier is the distance from the Fermi level to the film's band edge, extrapolated to its outermost cations along the straight line of the electrostatic potential at its middle's atoms, whose slope is the field. In a polar (001) fluorite that line is fitted with a tail from each face, which falls to 31% a plane, so its field is the one that the middle would have without the faces' distortions. The effective screening length is ε₀ times the barrier's change on switching, over the displacement field's. A cubic electrode on a perovskite starts from one registry in both polarities, and otherwise each polarity has its own lowest interfaces. A change in their bonding can outweigh the imperfect screening, and reverse the sign. The barriers' changes on switching also miss our mark. Eight are a mean of 0.7 eV (130%) from measured ones, which is worse than guessing no change. SrRuO₃'s screening length on BaTiO₃ is 2.1 and 3.4 times two measured ones. An electrode twice as thick moved two stacks' changes by 0.05 eV (14 and 10%). Faces of nearly the same energy can have very different barriers, and the search can miss a lower one. Between HfO₂, Hf₀.₅Zr₀.₅O₂ and ZrO₂ on one electrode, beyond the usual shift between those films, 30% of the barriers differed by over 0.25 eV (14% of their mean), and the worst by 2.5 eV, which can reverse the change on switching. So such a difference may come from the face that was found, and not from the film or electrode."], "members": [{"member": "HfO₂", "note": "Its cell has 79 Å², with an electrode strained by up to 2%. It has doubts on the k-mesh.", "r²SCAN+rVV10": 0.0}, {"member": "Hf₀.₅Zr₀.₅O₂", "note": "Its cell has 79 Å², with an electrode strained by up to 2%. It has doubts on the k-mesh.", "r²SCAN+rVV10": -0.016}, {"member": "ZrO₂", "note": "Its cell has 80 Å², with an electrode strained by up to 3%. The film is reconstructed at the face that the polarisation points towards, which can move a barrier by several tenths of an eV. It has doubts on the k-mesh.", "r²SCAN+rVV10": 0.002}]}, {"quantity": "the built-in voltage, as the top's electron barrier less the bottom's at no displacement field, in V", "methods_and_checks": ["Each is a shorted, periodic stack at 0 K, relaxed in r²SCAN+rVV10 in VASP from one domain, with interfaces that the learned potential PET-MAD proposed. The other methods are single points on that structure. The electrodes are strained onto the film, by amounts and in cells that can differ between members. An alloy is one ordered arrangement. A stack with an electrode of pure Fe, Co or Ni has collinear spin, and any other has no spin, even if it's magnetic. A barrier is the distance from the Fermi level to the film's band edge, extrapolated to its outermost cations along the straight line of the electrostatic potential at its middle's atoms, whose slope is the field. In a polar (001) fluorite that line is fitted with a tail from each face, which falls to 31% a plane, so its field is the one that the middle would have without the faces' distortions. The four built-in voltages that we checked against measurements were a mean of 1.3 V (about 190%) off, and two had the wrong sign. Faces of nearly the same energy can have very different barriers, and the search can miss a lower one. Between HfO₂, Hf₀.₅Zr₀.₅O₂ and ZrO₂ on one electrode, beyond the usual shift between those films, 30% of the barriers differed by over 0.25 eV (14% of their mean), and the worst by 2.5 eV, which can reverse the change on switching. So such a difference may come from the face that was found, and not from the film or electrode."], "members": [{"member": "HfO₂", "note": "Its cell has 79 Å², with an electrode strained by up to 2%. It has doubts on the k-mesh.", "r²SCAN+rVV10": -0.1, "PBEsol": -0.09, "LDA": -0.08, "RPBE": -0.09, "TASK": -0.09}, {"member": "Hf₀.₅Zr₀.₅O₂", "note": "Its cell has 79 Å², with an electrode strained by up to 2%. It has doubts on the k-mesh.", "r²SCAN+rVV10": 0.04, "PBEsol": 0.04, "LDA": 0.05, "RPBE": 0.04, "TASK": 0.06}, {"member": "ZrO₂", "note": "Its cell has 80 Å², with an electrode strained by up to 3%. The film is reconstructed at the face that the polarisation points towards, which can move a barrier by several tenths of an eV. It has doubts on the k-mesh.", "r²SCAN+rVV10": -0.23, "PBEsol": -0.21, "LDA": -0.2, "RPBE": -0.21, "TASK": -0.23}], "agreement": {"margin": 0.05, "all methods": {"on_each_member's_sign": {"agree": 2, "disagree": 0, "too_close_to_tell": 1}, "on_each_pair's_order": {"agree": 3, "disagree": 0}}, "PBEsol against r²SCAN+rVV10": {"on_each_member's_sign": {"agree": 2, "disagree": 0, "too_close_to_tell": 1}, "on_each_pair's_order": {"agree": 3, "disagree": 0}, "mean_difference": 0.01, "mean_absolute_difference_as_percent_of_the_mean_size": 8.1, "mean_absolute_difference_in_changes_between_members_as_percent_of_their_mean_size": 7.4}, "LDA against r²SCAN+rVV10": {"on_each_member's_sign": {"agree": 2, "disagree": 0, "too_close_to_tell": 1}, "on_each_pair's_order": {"agree": 3, "disagree": 0}, "mean_difference": 0.02, "mean_absolute_difference_as_percent_of_the_mean_size": 16.2, "mean_absolute_difference_in_changes_between_members_as_percent_of_their_mean_size": 7.4}, "RPBE against r²SCAN+rVV10": {"on_each_member's_sign": {"agree": 2, "disagree": 0, "too_close_to_tell": 1}, "on_each_pair's_order": {"agree": 3, "disagree": 0}, "mean_difference": 0.01, "mean_absolute_difference_as_percent_of_the_mean_size": 8.1, "mean_absolute_difference_in_changes_between_members_as_percent_of_their_mean_size": 7.4}, "TASK against r²SCAN+rVV10": {"on_each_member's_sign": {"agree": 2, "disagree": 0, "too_close_to_tell": 1}, "on_each_pair's_order": {"agree": 3, "disagree": 0}, "mean_difference": 0.01, "mean_absolute_difference_as_percent_of_the_mean_size": 8.1, "mean_absolute_difference_in_changes_between_members_as_percent_of_their_mean_size": 7.4}}}, {"quantity": "the energy polarised upwards less downwards, in J/m²", "methods_and_checks": ["Each is a shorted, periodic stack at 0 K, relaxed in r²SCAN+rVV10 in VASP from one domain, with interfaces that the learned potential PET-MAD proposed. The other methods are single points on that structure. The electrodes are strained onto the film, by amounts and in cells that can differ between members. An alloy is one ordered arrangement. A stack with an electrode of pure Fe, Co or Ni has collinear spin, and any other has no spin, even if it's magnetic. These energies have no measured values to be checked against. Faces of nearly the same energy can have very different barriers, and the search can miss a lower one. Between HfO₂, Hf₀.₅Zr₀.₅O₂ and ZrO₂ on one electrode, beyond the usual shift between those films, 30% of the barriers differed by over 0.25 eV (14% of their mean), and the worst by 2.5 eV, which can reverse the change on switching. So such a difference may come from the face that was found, and not from the film or electrode."], "members": [{"member": "HfO₂", "note": "Its cell has 79 Å², with an electrode strained by up to 2%. It has doubts on the k-mesh.", "r²SCAN+rVV10": 0.04, "PBEsol": 0.04, "LDA": 0.04, "RPBE": 0.07}, {"member": "Hf₀.₅Zr₀.₅O₂", "note": "Its cell has 79 Å², with an electrode strained by up to 2%. It has doubts on the k-mesh.", "r²SCAN+rVV10": -0.01, "PBEsol": -0.01, "LDA": -0.03, "RPBE": 0.04}, {"member": "ZrO₂", "note": "Its cell has 80 Å², with an electrode strained by up to 3%. The film is reconstructed at the face that the polarisation points towards, which can move a barrier by several tenths of an eV. It has doubts on the k-mesh.", "r²SCAN+rVV10": 0.01, "PBEsol": 0.03, "LDA": 0.01, "RPBE": 0.07}], "agreement": {"margin": 0.03, "all methods": {"on_each_member's_sign": {"agree": 1, "disagree": 0, "too_close_to_tell": 2}, "on_each_pair's_order": {"agree": 0, "disagree": 0, "too_close_to_tell": 3}}, "PBEsol against r²SCAN+rVV10": {"on_each_member's_sign": {"agree": 1, "disagree": 0, "too_close_to_tell": 2}, "on_each_pair's_order": {"agree": 1, "disagree": 0, "too_close_to_tell": 2}, "mean_difference": 0.00667, "mean_absolute_difference_as_percent_of_the_mean_size": null, "mean_absolute_difference_in_changes_between_members_as_percent_of_their_mean_size": 40.0}, "LDA against r²SCAN+rVV10": {"on_each_member's_sign": {"agree": 1, "disagree": 0, "too_close_to_tell": 2}, "on_each_pair's_order": {"agree": 1, "disagree": 0, "too_close_to_tell": 2}, "mean_difference": -0.00667, "mean_absolute_difference_as_percent_of_the_mean_size": null, "mean_absolute_difference_in_changes_between_members_as_percent_of_their_mean_size": 40.0}, "RPBE against r²SCAN+rVV10": {"on_each_member's_sign": {"agree": 1, "disagree": 0, "too_close_to_tell": 2}, "on_each_pair's_order": {"agree": 0, "disagree": 0, "too_close_to_tell": 3}, "mean_difference": 0.0467, "mean_absolute_difference_as_percent_of_the_mean_size": null, "mean_absolute_difference_in_changes_between_members_as_percent_of_their_mean_size": 60.0}}}, {"quantity": "the energy of the change, with the film polarised upwards, in eV for each atom or OH added, removed or replaced, against the gases' molecules", "methods_and_checks": ["Each is a shorted, periodic stack at 0 K, relaxed in r²SCAN+rVV10 in VASP from one domain, with interfaces that the learned potential PET-MAD proposed. The other methods are single points on that structure. The electrodes are strained onto the film, by amounts and in cells that can differ between members. An alloy is one ordered arrangement. A stack with an electrode of pure Fe, Co or Ni has collinear spin, and any other has no spin, even if it's magnetic. These energies have no measured values to be checked against. Faces of nearly the same energy can have very different barriers, and the search can miss a lower one. Between HfO₂, Hf₀.₅Zr₀.₅O₂ and ZrO₂ on one electrode, beyond the usual shift between those films, 30% of the barriers differed by over 0.25 eV (14% of their mean), and the worst by 2.5 eV, which can reverse the change on switching. So such a difference may come from the face that was found, and not from the film or electrode."], "members": [{"member": "HfO₂", "note": "Its cell has 79 Å², with an electrode strained by up to 2%. It has doubts on the k-mesh.", "r²SCAN+rVV10": -2.19, "PBEsol": -2.08, "LDA": -2.45, "RPBE": -1.4}, {"member": "Hf₀.₅Zr₀.₅O₂", "note": "Its cell has 79 Å², with an electrode strained by up to 2%. It has doubts on the k-mesh.", "r²SCAN+rVV10": -2.25, "PBEsol": -2.13, "LDA": -2.5, "RPBE": -1.43}, {"member": "ZrO₂", "note": "Its cell has 80 Å², with an electrode strained by up to 3%. The film is reconstructed at the face that the polarisation points towards, which can move a barrier by several tenths of an eV. It has doubts on the k-mesh.", "r²SCAN+rVV10": -2.27, "PBEsol": -2.15, "LDA": -2.53, "RPBE": -1.47}], "agreement": {"margin": 0.05, "all methods": {"on_each_member's_sign": {"agree": 3, "disagree": 0}, "on_each_pair's_order": {"agree": 1, "disagree": 0, "too_close_to_tell": 2}}, "PBEsol against r²SCAN+rVV10": {"on_each_member's_sign": {"agree": 3, "disagree": 0}, "on_each_pair's_order": {"agree": 1, "disagree": 0, "too_close_to_tell": 2}, "mean_difference": 0.117, "mean_absolute_difference_as_percent_of_the_mean_size": 5.2, "mean_absolute_difference_in_changes_between_members_as_percent_of_their_mean_size": 12.5}, "LDA against r²SCAN+rVV10": {"on_each_member's_sign": {"agree": 3, "disagree": 0}, "on_each_pair's_order": {"agree": 1, "disagree": 0, "too_close_to_tell": 2}, "mean_difference": -0.257, "mean_absolute_difference_as_percent_of_the_mean_size": 11.5, "mean_absolute_difference_in_changes_between_members_as_percent_of_their_mean_size": 12.5}, "RPBE against r²SCAN+rVV10": {"on_each_member's_sign": {"agree": 3, "disagree": 0}, "on_each_pair's_order": {"agree": 1, "disagree": 0, "too_close_to_tell": 2}, "mean_difference": 0.803, "mean_absolute_difference_as_percent_of_the_mean_size": 35.9, "mean_absolute_difference_in_changes_between_members_as_percent_of_their_mean_size": 37.5}}}, {"quantity": "the energy of the change, with the film polarised downwards, in eV for each atom or OH added, removed or replaced, against the gases' molecules", "methods_and_checks": ["Each is a shorted, periodic stack at 0 K, relaxed in r²SCAN+rVV10 in VASP from one domain, with interfaces that the learned potential PET-MAD proposed. The other methods are single points on that structure. The electrodes are strained onto the film, by amounts and in cells that can differ between members. An alloy is one ordered arrangement. A stack with an electrode of pure Fe, Co or Ni has collinear spin, and any other has no spin, even if it's magnetic. These energies have no measured values to be checked against. Faces of nearly the same energy can have very different barriers, and the search can miss a lower one. Between HfO₂, Hf₀.₅Zr₀.₅O₂ and ZrO₂ on one electrode, beyond the usual shift between those films, 30% of the barriers differed by over 0.25 eV (14% of their mean), and the worst by 2.5 eV, which can reverse the change on switching. So such a difference may come from the face that was found, and not from the film or electrode."], "members": [{"member": "HfO₂", "note": "Its cell has 79 Å², with an electrode strained by up to 2%. It has doubts on the k-mesh.", "r²SCAN+rVV10": -2.26, "PBEsol": -2.15, "LDA": -2.51, "RPBE": -1.51}, {"member": "Hf₀.₅Zr₀.₅O₂", "note": "Its cell has 79 Å², with an electrode strained by up to 2%. It has doubts on the k-mesh.", "r²SCAN+rVV10": -2.23, "PBEsol": -2.1, "LDA": -2.45, "RPBE": -1.5}, {"member": "ZrO₂", "note": "Its cell has 80 Å², with an electrode strained by up to 3%. The film is reconstructed at the face that the polarisation points towards, which can move a barrier by several tenths of an eV. It has doubts on the k-mesh.", "r²SCAN+rVV10": -2.29, "PBEsol": -2.19, "LDA": -2.54, "RPBE": -1.58}], "agreement": {"margin": 0.05, "all methods": {"on_each_member's_sign": {"agree": 3, "disagree": 0}, "on_each_pair's_order": {"agree": 1, "disagree": 0, "too_close_to_tell": 2}}, "PBEsol against r²SCAN+rVV10": {"on_each_member's_sign": {"agree": 3, "disagree": 0}, "on_each_pair's_order": {"agree": 1, "disagree": 0, "too_close_to_tell": 2}, "mean_difference": 0.113, "mean_absolute_difference_as_percent_of_the_mean_size": 5.0, "mean_absolute_difference_in_changes_between_members_as_percent_of_their_mean_size": null}, "LDA against r²SCAN+rVV10": {"on_each_member's_sign": {"agree": 3, "disagree": 0}, "on_each_pair's_order": {"agree": 1, "disagree": 0, "too_close_to_tell": 2}, "mean_difference": -0.24, "mean_absolute_difference_as_percent_of_the_mean_size": 10.6, "mean_absolute_difference_in_changes_between_members_as_percent_of_their_mean_size": null}, "RPBE against r²SCAN+rVV10": {"on_each_member's_sign": {"agree": 3, "disagree": 0}, "on_each_pair's_order": {"agree": 1, "disagree": 0, "too_close_to_tell": 2}, "mean_difference": 0.73, "mean_absolute_difference_as_percent_of_the_mean_size": 32.3, "mean_absolute_difference_in_changes_between_members_as_percent_of_their_mean_size": null}}}]}